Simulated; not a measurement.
{"formula": "Sc3AuN", "space_group": "Imma", "property": "electric field gradients and quadrupole couplings", "method": {"name": "r²SCAN", "program": "dft", "known_error": "These runs use's own PAW data, which differ from the ground state's."}, "notes": ["The gradients are for atoms at rest. Vzz is the tensor's principal value of largest size. A coupling is the size of eQVzz/h, for the isotope's tabulated quadrupole moment Q (Stone, IAEA, INDC(NDS)-0833, 2021). A site's number counts its element's sites in the structure's order.", "Spin–orbit coupling is left out, which can move the gradients at and beside Au. In our tests it moved some heavy elements' by next to nothing, and Bi's in Bi₂Se₃ by over half."], "caution": "Some of these results are doubtful; see the notes after them.", "structure": {"cell": {"a": 6.224, "b": 8.709, "c": 6.215}, "sites": [["Sc", "4e", 0, 0.25, 0.0696], ["Sc", "8g", 0.25, 0.5362, 0.25], ["Au", "4e", 0, 0.25, 0.5067], ["N", "4a", 0, 0, 0]], "relaxed_in": "r²SCAN", "starting_structure": "a calculated one from the Open Quantum Materials Database"}, "values": {"sites": {"Sc1": {"Vzz_1e21_V_per_m2": -5.64, "asymmetry": 0.02, "isotope": "45Sc", "quadrupole_coupling_size_MHz": 30.0, "highest_NQR_line_MHz": 6.42}, "Sc2": {"Vzz_1e21_V_per_m2": -6.15, "asymmetry": 0.18, "isotope": "45Sc", "quadrupole_coupling_size_MHz": 32.7, "highest_NQR_line_MHz": 6.99}, "Au": {"Vzz_1e21_V_per_m2": -11.6, "asymmetry": 0.06, "Vzz_axis": "along a", "isotope": "197Au", "quadrupole_coupling_size_MHz": 154, "highest_NQR_line_MHz": 76.8}, "N": {"Vzz_1e21_V_per_m2": -0.13, "asymmetry": 0.55, "isotope": "14N", "quadrupole_coupling_size_MHz": 0.063, "highest_NQR_line_MHz": 0.056}}}, "ground_state": {"method": "r²SCAN", "program": "dft", "energy_above_hull_meV_per_atom": 0, "magnetic_order": "none"}, "notes_on_the_results": {"notes": ["By Löwdin's projections in the DFT code, Au's d orbitals hold 9.52 electrons, and dxy + dx²−y² − (dxz + dyz)/2 − dz² is 0.00, with z along the axis of Vzz. These counts move charge from anions to cations, so they compare only between sites with like neighbours, and to about 0.03 electron. A positive imbalance makes Vzz more positive, but uneven p orbitals, which aren't counted, often outweigh it.", "The gradient at Au is less sure than the known error says. Those of linear gold(I) were 11 to 38% too small, and those of square-planar gold(III) up to 1.9 mm/s off, most of all where the measured one is near zero.", "At Sc1, Sc2 and N, a coarser mesh of k-points may change the gradient by up to a quarter, or by 0.04 × 10²¹ V/m² where it is small."]}, "run_times": {"this_property": ["r²SCAN single point with electric field gradients (10 atoms, 13×13×13 k-mesh): 2.9 min on 4 vCPUs (Intel Xeon).", "r²SCAN single point with electric field gradients on a coarser k-mesh as a check (10 atoms, 1,152 k-points): 73 s on 4 vCPUs (Intel Xeon).", "r²SCAN single point (10 atoms, 8×8×8 k-mesh): 25 s on 4 vCPUs (AMD EPYC).", "Together these used 18 vCPU-minutes."]}}